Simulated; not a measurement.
{"formula": "KLi2NpI6", "space_group": "R3", "property": "band gap", "method": {"name": "HSE06, without phonons or spin–orbit coupling", "program": "dft", "known_error": "We have no test on such magnets, and in our tests on four magnetic dioxides of actinides HSE06 missed the measured gap by 0.3 eV on average."}, "notes": ["The least direct gap is taken within one spin.", "Spin–orbit coupling, which is left out, splits a partly filled f shell, and may change this gap markedly.", "Coordinates of k are in the reciprocal axes of the conventional cell.", "The remaining notes are on the crystal's structure and ground state.", "A partly filled 5f shell has several states in r²SCAN, and a calculation can end in one that is up to 0.1 eV per atom above the lowest, with another gap and another ranking of the magnetic orders.", "The ground state's moments on neptunium are the spins alone, without the orbital moments that spin–orbit coupling brings. The real moments on neptunium, and their order, may be quite different, or they may vanish.", "r²SCAN puts the filled 5f levels of neptunium too high and the empty ones too low, so the real gap may be much wider than r²SCAN's, as it was by 1.5 to 2 eV in our tests of three dioxides.", "r²SCAN+rVV10 can choose the wrong magnetic order, or give one to a crystal that really has none."], "caution": "The crystal's structure or ground state is in some doubt; see the notes after the results.", "structure": {"cell": {"a": 7.817, "c": 21.354}, "sites": [["K", "3a", 0, 0, 0], ["Li", "3a", 0, 0, 0.1978], ["Li", "3a", 0, 0, 0.703], ["Np", "3a", 0, 0, 0.5153], ["I", "9b", 0.0029, 0.3544, 0.4465], ["I", "9b", 0.0696, 0.7337, 0.2776]], "relaxed_in": "r²SCAN+rVV10", "starting_structure": "a calculated one from the Alexandria database"}, "values": {"band_gap_eV": 3.58, "gap_type": "indirect, but nearly direct", "valence_top_at": "Γ", "conduction_bottom_at": "zone-boundary point k = (0, 0.5, 1)", "least_direct_gap_eV": 3.6, "least_direct_gap_at": "Γ", "band_gap_with_spin_orbit_eV": null}, "ground_state": {"method": "r²SCAN+rVV10", "program": "dft", "energy_above_hull_meV_per_atom": 51, "band_gap_eV": 1.89, "band_gap_with_spin_orbit_eV": 1.83, "magnetic_order": "ferromagnetic", "kind_of_order_is_decided_in_this_method": false}, "notes_on_the_results": {"notes": ["Both edges belong to the majority spin.", "HSE06 with spin–orbit coupling isn't set up here for magnets. The change that the coupling makes in r²SCAN+rVV10 would leave a gap of 3.51 eV, but what it does to this partly filled shell there needn't hold in HSE06.", "The remaining notes are on the crystal's structure and ground state.", "The magnetic order is undecided, since the lowest states are too close to rank with confidence. The spins lie 7.8 Å or more apart and hardly couple, so they would be paramagnetic at all but the lowest temperatures.", "The gap depends on the order: in r²SCAN+rVV10 and on the same k-points, another state, with opposed spins and no net moment, has a gap that is 0.06 eV wider."]}, "run_times": {"this_property": ["HSE06 single point with band energies, 2 runs (10 atoms, 25 k-points, bands at 4 k-points, spin-polarised): 3.0 to 5.3 min each on 16 vCPUs (Intel Xeon).", "PBEsol+U single point, 2 runs (10 atoms, 2×2×2 k-mesh, spin-polarised): 14 s to 2.1 min each on 4 vCPUs (Intel Xeon).", "PBEsol+U search for the lowest filling of the orbitals (10 atoms, 2×2×2 k-mesh, spin-polarised, light settings): 2.0 min on 4 vCPUs (Intel Xeon).", "Together these used 2.5 vCPU-hours."]}}